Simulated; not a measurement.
{"formula": "KLiSnSe2", "space_group": "C2/m", "property": "orbital make-up of the electronic states", "method": {"name": "r²SCAN+rVV10, with Löwdin's projections of the states", "program": "our DFT code", "known_error": "In our tests on 61 crystals, our DFT code and VASP agreed within 0.05 eV on a centre and 1 point on a share nine times in ten, but another choice of orbitals often changes a share by 10 to 60% of itself, and typically moves a centre by 0.1 eV, or by 0.3 for an early metal's d and 0.7 for a metal's p."}, "notes": ["Our DFT code projects the states on free atoms' orbitals, made orthogonal by Löwdin's method, and our own script averages over energy, so counts and shares are approximate.", "A shell's centre is the mean energy of the middle 80% of its filled states, over all its element's atoms, and its marks are the means around their 10% and 90% points. Its count includes its share of the bonds, so a formally empty shell has one too.", "Energies are from the valence-band top, and states are counted down to −17 eV. A shell may have gaps between its marks, so its centre is a mean and needn't be a level. Weight in a distant band can pull a mark far out, and the centre too.", "The shares of the highest filled and the lowest empty state are means over any states that are degenerate with them. Those within 0.3 eV can differ, since a flatter band nearby can outweigh that state.", "The rest of the states lies in shells that aren't named, such as most elements' outer s, or in no orbital, as between the atoms. Most metals' empty p shells aren't projected on, so their neighbours' counts and shares take in part of that weight.", "These states are calculated without spin–orbit coupling, which would split Se 4p and Sn 5p.", "The remaining notes are on the crystal's structure and ground state.", "The gap in r²SCAN+rVV10 is typically 20 to 30% too narrow, by our tests."], "caution": "The crystal's structure or ground state is in some doubt; see the notes after the results.", "structure": {"cell": {"a": 15.372, "b": 4.121, "c": 9.262, "beta": 105.33}, "sites": [["K", "4i", 0.1438, 0, 0.2571], ["Li", "4i", 0.2005, 0, 0.9087], ["Sn", "4i", 0.4386, 0, 0.3165], ["Se", "4i", 0.1639, 0, 0.6219], ["Se", "4i", 0.37, 0, 1.0218]], "relaxed_in": "r²SCAN+rVV10", "starting_structure": "a calculated one from the Alexandria database"}, "values": {"filled_shells": {"K 3p": {"electrons_per_atom": 6.0, "centre_eV": -13.99, "lower_mark_eV": -14.1, "upper_mark_eV": -13.9}, "Sn 5s": {"electrons_per_atom": 1.7, "centre_eV": -5.83, "lower_mark_eV": -9.4, "upper_mark_eV": -0.8}, "Sn 5p": {"electrons_per_atom": 2.0, "centre_eV": null, "lower_mark_eV": null, "upper_mark_eV": -0.7}, "Se 4p": {"electrons_per_atom": 4.9, "centre_eV": -1.92, "lower_mark_eV": -4.0, "upper_mark_eV": -0.6}}, "shares_within_0.3_eV_of_the_valence_band_top_percent": {"Se 4p": 72, "Sn 5p": 12, "Sn 5s": 11, "the rest": 4}, "shares_within_0.3_eV_of_the_conduction_band_bottom_percent": {"Sn 5p": 47, "Se 4p": 14, "Sn 5s": 8, "the rest": 32}, "shares_of_the_highest_filled_state_percent": {"Se 4p": 78, "Sn 5p": 9, "Sn 5s": 9, "the rest": 4}, "shares_of_the_lowest_empty_state_percent": {"Sn 5p": 49, "Se 4p": 9, "Sn 5s": 7, "the rest": 36}}, "ground_state": {"method": "r²SCAN+rVV10", "program": "our DFT code", "energy_above_hull_meV_per_atom": 48, "magnetic_order": "none"}, "notes_on_the_results": {"notes": ["Part of Sn 5p lies far down, among the s bands, which pull its lower mark down to −10.5 eV, and can pull its centre too, which comes out at −3.11 eV, so neither is given as a value.", "The highest energy at which K 3p holds most of the states is −13.89 eV, and the next band begins 0.80 eV above that.", "The remaining notes are on the crystal's structure and ground state.", "The crystal's relaxation moved far from the starting structure."]}, "run_times": {"this_property": ["Our DFT code, r²SCAN+rVV10 single point with density of states (10 atoms, 147 k-points, 1,372-point k-mesh for the density of states): 27 s on 16 vCPUs (AMD EPYC)."]}}